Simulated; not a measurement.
{"formula": "NbMn4Rh", "space_group": "F-43m", "property": "altermagnetism and spin splitting", "method": {"name": "r²SCAN", "program": "dft", "known_error": "Its classing of a given order agreed with a second analysis for all 137 antiferromagnets in our tests, so it is as sure as the calculated order and structure."}, "notes": ["The remaining notes are on the crystal's structure and ground state.", "r²SCAN can give a metal moments that are too large, or that the real one lacks, and can choose the wrong order.", "r²SCAN's large moments on Mn made several metals' volumes over 5% too large in our tests."], "caution": "Some of these results are doubtful; see the notes after them.", "structure": {"cell": {"a": 6.956}, "sites": [["Nb", "4a", 0, 0, 0], ["Mn", "16e", 0.6236, 0.6236, 0.6236], ["Rh", "4c", 0.25, 0.25, 0.25]], "relaxed_in": "r²SCAN", "starting_structure": "a calculated one from the Alexandria database"}, "values": {"is_altermagnet": false, "largest_spin_moment_within_a_sphere_μB": 3.06, "best_other_order_less_best_altermagnet_meV_per_magnetic_atom": null}, "ground_state": {"method": "r²SCAN", "program": "dft", "energy_above_hull_meV_per_atom": 194, "magnetic_order": "antiferromagnetic"}, "notes_on_the_results": {"notes": ["In the calculated order, spins are opposed in 2/3 of the Mn–Mn pairs at 2.43 Å and in none at 2.49 Å. The real crystal's pattern can be another.", "It isn't an altermagnet, since a translation takes one spin's atoms to the other's, which makes the two spins' bands the same at every k-point. Of the orders that were searched, the best altermagnet lies within 4 meV per Mn of it, which is too close to rank. That compares the best order of each sort on the structure and k-points of the search's rougher runs, and so leaves out what each gains by relaxing.", "The remaining notes are on the crystal's structure and ground state.", "In its magnetic order, a distortion strains the crystal by up to 1.6% and shifts atoms by up to 0.05 Å, which is averaged out in the structure that is given."]}}